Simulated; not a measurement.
{"material": "NbNiAs2", "space_group": "Pnma (62)", "method": "Plane-wave PAW DFT in our DFT code, on a perfect, fully ordered crystal, which may really be disordered, or stable only at another pressure or temperature. The main method, r²SCAN, relaxed it at 0 K within its space group, and searched its primitive cell for a lower electronic or magnetic state. Its Fermi surface is in r²SCAN, PBEsol, LAK (the meta-GGA of Lebeda, Aschebrock and Kümmel), HSE06 and r²SCAN with spin–orbit coupling, all from that structure and any moments, with no further search. Spin–orbit coupling is left out unless it's named. The interpolated bands were cut into sheets at a row of energies, for a thermal mean at 295 K, and Chambers's formula was summed over the electrons' semiclassical orbits on them, without magnetic breakdown. Except in any section on phonons, the scattering isn't calculated. Every state is assumed to have either the same mean free path λ or the same relaxation time, whose size then cancels from the weak-field Hall coefficient. In LAK and r²SCAN with spin–orbit coupling the sheets are the program's coarser ones, since the run with the usual ones failed. The Hall tensors for assumed scattering in LAK and r²SCAN with spin–orbit coupling, at 295 K, and any bands' parts of them, come instead from further runs, in which our own code summed the weak-field limit of Chambers's formula over the sheets' triangles, with no orbits. Those sheets were cut at the usual accuracy, though in LAK and r²SCAN with spin–orbit coupling without the program's optional refinement.", "definitions": "The Hall tensor R is that of E = (R B) × J, and is negative for electrons. Its mean is a third of its trace. The Hall density is 1/|eR|, from that mean, and counts the carriers only for a single round pocket. ρλ is the resistivity times an equal path, and its mean is that of the mean conductivity. The Hall mobility is the size of the mean R over the mean resistivity, so in an anisotropic metal it mixes directions. It's left out where the anisotropy is extreme, or puts it above the mobility for every choice of axes. The ballistic conductance is per area of the named plane. x lies along a, y in the plane of a and b, and z at right angles to both.", "tests": "Our tests, as shares of a Hall tensor's largest component (or of 0.5e-10 m³/C, if that is more), for assumed scattering: in the main method, finer meshes and sheets moved about 4,000 metals' tensors at 0 K by a median 0.3%, about one in 100 by over 10%, and the worst by 56%. Our own sum over the triangles stands in for the orbits where the usual sheets failed, where ρλ differs over tenfold between directions, or where the tensors at 0 and 295 K lie very far apart. In PBEsol, VASP with BoltzTraP2 repeated 131 cells of up to 8 atoms within a median 2.5% for equal paths and 5% for equal times, though a tenth were over about 20% off, and the worst 73%. The finer settings moved the mean transverse magnetoresistance at 100 T nm by a median 0.3% of itself and up to 20%, where it's over 0.001%. HSE06's k-mesh is twice as coarse as the others', and neither it nor the phonons' meshes were tested.", "lab_check": "Our Hall coefficients missed their lab check, which was fixed beforehand for equal paths. In 15 nonmagnetic compounds at room temperature, two of them silicides and none an aluminide, the main method's differed from the measured ones by a median 59%, with one sign wrong, and 5 of 14 elements' signs were wrong too. For equal times the compounds' differed by 57%, with no sign wrong. With the phonons' own scattering they differed by 39%, with no sign wrong, in the 14 that gave a value. Most of the measurements are of films or were read off figures, and three doubtful ones were left out. Other studies of three of our worst misses, which we looked for only afterwards, differ from those used by up to tenfold and lie nearer to ours, so these figures may overstate our errors up to twofold.", "series": ["Crystals in Pnma with 4 Nb, 4 Ni and 4+4 X in the primitive cell: Hall coefficients"], "doubts": ["Some of these results are doubtful; see the notes after them."], "with_the_phonons'_scattering": "Its phonons weren't calculated, so its stability is unchecked too.", "Hall_coefficient_at_295_K_for_assumed_scattering_1e-10_m3_C": {"r²SCAN": {"equal_mean_free_paths": {"field along a": 6.85, "field along b": 2.49, "field along c": -1.51, "mean": 2.61}, "equal_relaxation_times": {"field along a": 8.21, "field along b": 2.08, "field along c": -0.526, "mean": 3.26}}, "PBEsol": {"equal_mean_free_paths": {"field along a": 7.33, "field along b": 1.71, "field along c": -1.05, "mean": 2.66}, "equal_relaxation_times": {"field along a": 8.9, "field along b": 1.98, "field along c": 0.248, "mean": 3.71}}, "LAK": {"equal_mean_free_paths": {"field along a": 6.29, "field along b": 2.75, "field along c": -1.71, "mean": 2.44}, "equal_relaxation_times": {"field along a": 7.7, "field along b": 2.11, "field along c": -1.05, "mean": 2.92}}, "HSE06": {"equal_mean_free_paths": {"field along a": 8.23, "field along b": 3.96, "field along c": -0.66, "mean": 3.84}, "equal_relaxation_times": {"field along a": 7.56, "field along b": 2.26, "field along c": -0.591, "mean": 3.08}}, "r²SCAN with spin–orbit coupling": {"equal_mean_free_paths": {"field along a": 8.9, "field along b": 3.14, "field along c": -1.72, "mean": 3.44}, "equal_relaxation_times": {"field along a": 8.94, "field along b": 2.55, "field along c": -0.33, "mean": 3.72}}}, "its_mean_for_equal_paths": {"sign": "All 5 methods with a value have it positive, though they share that assumption.", "range_across_methods_1e-10_m3_C": 1.4, "as_percent_of_their_mean_size": 47.0}, "from_that_mean": {"r²SCAN": {"sign": "as of holes", "Hall_density_1e22_per_cm3": 2.39, "Hall_density_per_atom": 0.369, "Hall_mobility_for_each_nm_of_path_cm2_V_s": 1.06}, "PBEsol": {"sign": "as of holes", "Hall_density_1e22_per_cm3": 2.34, "Hall_density_per_atom": 0.362, "Hall_mobility_for_each_nm_of_path_cm2_V_s": 1.11}, "LAK": {"sign": "as of holes", "Hall_density_1e22_per_cm3": 2.56, "Hall_density_per_atom": 0.394, "Hall_mobility_for_each_nm_of_path_cm2_V_s": 0.995}, "HSE06": {"sign": "as of holes", "Hall_density_1e22_per_cm3": 1.62, "Hall_density_per_atom": 0.251, "Hall_mobility_for_each_nm_of_path_cm2_V_s": 1.5}, "r²SCAN with spin–orbit coupling": {"sign": "as of holes", "Hall_density_1e22_per_cm3": 1.81, "Hall_density_per_atom": 0.28, "Hall_mobility_for_each_nm_of_path_cm2_V_s": 1.35}}, "by_band_in_r²SCAN_for_equal_paths": {"about": "The bands near the Fermi level, upwards in energy, but for those with next to no part. Two that a screw axis sticks together on a face of the zone count as one.", "bands": [{"percent_of_the_conductivity": 48.9, "part_of_the_mean_Hall_coefficient_1e-10_m3_C": 7.42}, {"percent_of_the_conductivity": 51.1, "part_of_the_mean_Hall_coefficient_1e-10_m3_C": -4.81}]}, "magnetoresistance": {"about": "The rise of the resistivity in a field, in % and to no finer than 0.001, for equal paths. It depends only on the field times the path. A mean is over fields and currents along x, y and z. These values have no lab check.", "transverse_mean": {"r²SCAN": {"100 T nm": 2.1, "1000 T nm": 53.0}, "PBEsol": {"100 T nm": 2.1, "1000 T nm": 51.0}, "LAK": {"100 T nm": 2.0, "1000 T nm": 53.0}, "HSE06": {"100 T nm": 2.0, "1000 T nm": 51.0}, "r²SCAN with spin–orbit coupling": {"100 T nm": 3.2, "1000 T nm": 77.0}}, "longitudinal_mean": {"r²SCAN": {"100 T nm": 1.1, "1000 T nm": 25.0}, "PBEsol": {"100 T nm": 1.2, "1000 T nm": 26.0}, "LAK": {"100 T nm": 1.0, "1000 T nm": 24.0}, "HSE06": {"100 T nm": 0.99, "1000 T nm": 23.0}, "r²SCAN with spin–orbit coupling": {"100 T nm": 0.87, "1000 T nm": 17.0}}, "in_r²SCAN_at_100_T_nm": {"field along x": {"current along x": 1.1, "current along y": 3.1, "current along z": 2.8}, "field along y": {"current along x": 0.86, "current along y": 0.79, "current along z": 1.8}, "field along z": {"current along x": 1.6, "current along y": 2.4, "current along z": 1.3}}}, "Fermi_surface": {"r²SCAN": {"rho_lambda_1e-16_ohm_m2": {"along a": 23.5, "along b": 21.6, "along c": 30.2, "mean": 24.6}, "mean_speed_1e5_m_s": 3.68, "ballistic_conductance_1e15_S_m2": {"(001)": 0.26, "(100)": 0.306, "(010)": 0.329, "(110)": 0.323, "(101)": 0.304, "(011)": 0.325, "(111)": 0.321}}, "PBEsol": {"rho_lambda_1e-16_ohm_m2": {"along a": 22.7, "along b": 20.8, "along c": 30.0, "mean": 23.9}, "mean_speed_1e5_m_s": 3.51, "ballistic_conductance_1e15_S_m2": {"(001)": 0.264, "(100)": 0.318, "(010)": 0.341, "(110)": 0.333, "(101)": 0.313, "(011)": 0.337, "(111)": 0.331}}, "LAK": {"rho_lambda_1e-16_ohm_m2": {"along a": 23.5, "along b": 21.4, "along c": 30.4, "mean": 24.6}, "mean_speed_1e5_m_s": 3.71, "ballistic_conductance_1e15_S_m2": {"(001)": 0.26, "(100)": 0.306, "(010)": 0.33, "(110)": 0.324, "(101)": 0.303, "(011)": 0.326, "(111)": 0.322}}, "HSE06": {"rho_lambda_1e-16_ohm_m2": {"along a": 23.5, "along b": 23.8, "along c": 30.6, "mean": 25.6}, "mean_speed_1e5_m_s": 4.66, "ballistic_conductance_1e15_S_m2": {"(001)": 0.253, "(100)": 0.302, "(010)": 0.304, "(110)": 0.302, "(101)": 0.3, "(011)": 0.302, "(111)": 0.302}}, "r²SCAN with spin–orbit coupling": {"rho_lambda_1e-16_ohm_m2": {"along a": 24.0, "along b": 21.9, "along c": 32.9, "mean": 25.5}, "mean_speed_1e5_m_s": 3.6, "ballistic_conductance_1e15_S_m2": {"(001)": 0.241, "(100)": 0.296, "(010)": 0.321, "(110)": 0.315, "(101)": 0.294, "(011)": 0.316, "(111)": 0.313}}}, "at_0_K": {"Hall_coefficient_1e-10_m3_C": {"r²SCAN": {"equal_mean_free_paths": {"field along a": 5.82, "field along b": 3.24, "field along c": -4.16, "mean": 1.63}, "equal_relaxation_times": {"field along a": 8.72, "field along b": 2.31, "field along c": -1.62, "mean": 3.14}}}, "largest_change_of_a_component_with_finer_meshes_and_sheets_in_r²SCAN": {"equal_mean_free_paths": {"1e-10_m3_C": 0.011, "percent_of_the_largest_component": 0.2}, "equal_relaxation_times": {"1e-10_m3_C": 0.015, "percent_of_the_largest_component": 0.2}}}, "copper_calculated_likewise": {"Hall_coefficient_at_295_K_1e-10_m3_C": {"with_the_phonons'_scattering": {"r²SCAN": -0.399, "PBEsol": -0.389, "RPBE": -0.477}, "equal_mean_free_paths": {"r²SCAN": -0.357, "PBEsol": -0.358, "LAK": -0.35, "HSE06": -0.375}, "equal_relaxation_times": {"r²SCAN": -0.452, "PBEsol": -0.453, "LAK": -0.444, "HSE06": -0.472}}, "transverse_magnetoresistance_at_100_T_nm_percent": {"r²SCAN": 0.027, "PBEsol": 0.027, "LAK": 0.027, "HSE06": 0.028}}, "structure_in_r²SCAN": {"conventional_cell": {"lengths_A": [5.6097, 3.5012, 12.5766], "angles_deg": [90.0, 90.0, 90.0]}, "primitive_vectors_A": [[5.6097, 0.0, 0.0], [0.0, 3.5012, 0.0], [0.0, 0.0, 12.5766]], "fractional_sites": [["Nb", 0.0076, 0.25, 0.171], ["Nb", 0.4924, 0.75, 0.671], ["Nb", 0.9924, 0.75, 0.829], ["Nb", 0.5076, 0.25, 0.329], ["Ni", 0.0191, 0.25, 0.4116], ["Ni", 0.4809, 0.75, 0.9116], ["Ni", 0.9809, 0.75, 0.5884], ["Ni", 0.5191, 0.25, 0.0884], ["As", 0.1472, 0.25, 0.6907], ["As", 0.3528, 0.75, 0.1907], ["As", 0.8528, 0.75, 0.3093], ["As", 0.6472, 0.25, 0.8093], ["As", 0.1999, 0.25, 0.9628], ["As", 0.3001, 0.75, 0.4628], ["As", 0.8001, 0.75, 0.0372], ["As", 0.6999, 0.25, 0.5372]]}, "notes_on_the_results": {"doubts": ["In r²SCAN its bands' parts of the mean Hall coefficient for equal paths nearly cancel, so unequal scattering could change even its sign."]}, "run_times": ["r²SCAN relaxation of the crystal, with a search for lower electronic states, in our DFT code (16 atoms): 281 s on 32 vCPUs (Intel Xeon).", "r²SCAN Fermi sheets at 295 K, with their orbits in a magnetic field, in our DFT code (16 atoms): 400 s on 16 vCPUs (AMD EPYC).", "r²SCAN Fermi sheets at 0 K, with their orbits in a magnetic field, in our DFT code, 2 runs (16 atoms): 88 to 94 s each on 16 vCPUs (AMD EPYC, Intel Xeon).", "PBEsol Fermi sheets at 295 K, with their orbits in a magnetic field, in our DFT code (16 atoms): 314 s on 16 vCPUs (AMD EPYC).", "LAK Fermi sheets at 295 K, with their orbits in a magnetic field, in our DFT code, in which at least one calculation stopped for want of memory: 167 s on 16 vCPUs (Intel Xeon).", "LAK Fermi sheets at 295 K, with their orbits in a magnetic field, in our DFT code (16 atoms): 48 s on 16 vCPUs (AMD EPYC).", "HSE06 Fermi sheets at 295 K, with their orbits in a magnetic field, in our DFT code (16 atoms): 611 s on 16 vCPUs (Intel Xeon).", "r²SCAN with spin–orbit coupling Fermi sheets at 295 K, with their orbits in a magnetic field, in our DFT code, in which at least one calculation stopped for want of memory: 837 s on 16 vCPUs (Intel Xeon).", "r²SCAN with spin–orbit coupling Fermi sheets at 295 K, with their orbits in a magnetic field, in our DFT code (16 atoms): 120 s on 16 vCPUs (AMD EPYC).", "LAK Fermi sheets at 295 K, for the sum over their triangles, in our DFT code (16 atoms): 37 s on 16 vCPUs (AMD EPYC).", "r²SCAN with spin–orbit coupling Fermi sheets at 295 K, for the sum over their triangles, in our DFT code (16 atoms): 613 s on 16 vCPUs (Intel Xeon)."]}